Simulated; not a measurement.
{"material": "amorphous C₉₁H₉ at 2.771 g/cm³", "family": "covalent amorphous films", "design": {"base": "C", "second": "H", "second_percent": 9, "third": null, "third_percent": 0, "fourth": null, "fourth_percent": 0, "packing": 84}, "nominal_atomic_percent": {"C": 91.0, "H": 9.0}, "method": "One cell of this glass, which learned potentials quenched from the melt and DFT then relaxed. One cell's values scatter about the glass's. Springs hindered gas molecules from forming while it was hot, and where there is Si they also hinder any O from bonding to C or H. The density is an input. So fast a quench leaves far more dangling bonds than a real film has, and the composition may really crystallise or unmix. VASP then calculated the cells in r²SCAN+rVV10 at one k-point, without spin. A cell counts as relaxed if no force is over 0.15 eV/Å. A learned potential proposes how the ions follow a strain or a field, and directions in which it slides are pinned. That can leave one cell's modulus a fifth too high. The moduli are Voigt's averages, an upper bound. Neighbours are counted within 0.4 Å of the sum of their covalent radii but not across four-membered rings, and their means are over the atoms other than hydrogen. The mean bond length averages each kind of bond's median, and leaves out bonds to hydrogen. The formation energy is from the elements' crystals and molecules, whose runs had their own cutoff and k-meshes, with no correction. The electrons' responses are plain r²SCAN's. The spectrum is of independent electrons on a finer mesh, with the empty bands raised by HSE06's shift. The index is at 633 nm, from ε∞ in a finite field, with that spectrum's dispersion. A defect's absorption can pull a cell's index below √ε∞.", "check_against_measurements": {"summary": "Against measurements on deposited films, at their measured densities, this method's mean error, and its root-mean-square error in a change, were: Young's modulus 15% high and 31% (9 cases, and 4 with no value); index 31% high and 76% (10 cases, and 7 with no value); dielectric constant κ 4% low and 23% (13 cases, and 1 with no value). Over amorphous materials of all sorts, they were 1% high and 2% for 50 bond lengths, and 1% high and 13% for 53 coordination numbers. The index did no better than predicting no change. No formation energy or thermal conductivity was compared.", "properties": {"Young's modulus": {"bar": "missed, with an error in a change of 31%, against a bar of 22% and 143% for predicting no change", "least_change_taken_as_resolved": "37%"}, "dielectric constant κ": {"bar": "missed, with an error in a change of 23%, against a bar of 15% and 40% for predicting no change", "least_change_taken_as_resolved": "27%"}, "mean bond length": {"bar": "missed, with an error in a change of 2.7% among films, against a bar of 2% and 22% for predicting no change", "least_change_taken_as_resolved": "4%"}, "mean coordination number": {"bar": "missed, with an error in a change of 13% (15% among films), against a bar of 10% and 69% for predicting no change", "least_change_taken_as_resolved": "17%"}}, "failed": {"refractive index": "an error in a change of 76%, against a bar of 3.5% and 18% for predicting no change"}}, "atoms_in_the_cell": {"C": 100, "H": 10}, "density_g_per_cm3": 2.771, "youngs_modulus_gpa": 505.08, "mean_coordination": 3.46, "mean_bond_length_angstrom": 1.487, "formation_energy_ev_per_atom": 0.547, "pressure_gpa": 12.929, "bulk_modulus_gpa": 297.744, "shear_modulus_gpa": 207.464, "hse06_gap_between_levels_at_gamma_ev": 0.522, "failures": ["It gave no response to a field. The electrons didn't reach self-consistency."], "structure_from_the_learned_potential": {"cubic_cell_side_angstrom": 8.987, "positions_angstrom": {"C": [[8.57, 8.824, 3.318], [5.192, 7.617, 5.846], [4.227, 6.92, 2.656], [4.345, 0.442, 4.63], [2.061, 0.557, 3.476], [6.041, 2.204, 3.103], [6.641, 1.42, 4.253], [7.421, 3.06, 5.963], [8.041, 3.458, 8.354], [7.071, 4.132, 4.843], [5.084, 6.335, 1.482], [1.006, 8.458, 3.49], [0.855, 1.218, 1.26], [1.421, 3.604, 0.022], [7.52, 6.804, 0.497], [6.365, 1.959, 5.7], [0.4, 3.287, 8.09], [0.835, 2.849, 6.825], [4.929, 2.056, 0.911], [3.057, 8.09, 6.486], [0.992, 3.634, 1.353], [3.371, 7.179, 8.732], [6.927, 5.526, 5.627], [5.451, 5.296, 6.222], [2.254, 6.442, 0.422], [6.932, 6.093, 8.274], [2.337, 6.112, 6.733], [1.613, 1.465, 4.588], [2.224, 5.52, 5.414], [4.915, 6.569, 6.812], [3.803, 2.853, 1.502], [5.25, 2.04, 8.559], [1.252, 4.883, 2.088], [3.21, 3.229, 7.467], [6.415, 7.996, 5.123], [2.869, 8.56, 0.096], [2.257, 5.921, 1.71], [0.721, 0.677, 8.898], [5.552, 6.538, 8.113], [5.814, 0.15, 4.104], [7.135, 6.736, 4.61], [0.666, 8.349, 6.378], [6.514, 0.905, 6.726], [1.867, 0.117, 8.296], [5.707, 4.222, 7.388], [2.976, 4.05, 3.672], [2.216, 2.696, 6.586], [4.955, 2.283, 6.049], [8.32, 7.241, 3.752], [1.844, 8.678, 6.958], [4.795, 7.158, 0.223], [0.867, 7.147, 3.754], [8.544, 0.427, 8.18], [7.297, 0.476, 8.842], [7.275, 6.333, 3.12], [2.924, 6.355, 2.813], [5.751, 5.123, 8.56], [7.684, 5.409, 6.964], [3.002, 8.934, 1.401], [7.187, 8.342, 0.685], [2.772, 3.815, 8.623], [0.75, 5.035, 5.501], [0.241, 1.677, 4.854], [3.443, 0.152, 3.578], [6.535, 6.743, 1.855], [3.979, 1.683, 5.343], [1.584, 4.671, 3.469], [1.097, 6.124, 7.418], [4.026, 8.513, 2.432], [8.172, 1.259, 3.878], [5.821, 1.411, 1.921], [8.844, 6.21, 0.708], [7.202, 3.84, 7.23], [2.587, 1.953, 5.458], [5.066, 4.887, 0.864], [8.926, 5.392, 1.78], [4.713, 2.978, 7.364], [8.844, 2.485, 5.896], [0.454, 4.393, 4.352], [6.443, 8.163, 1.773], [5.551, 0.015, 2.502], [7.817, 4.986, 2.675], [3.448, 6.869, 7.24], [1.954, 0.727, 1.95], [3.719, 4.142, 0.733], [7.201, 8.742, 6.259], [0.12, 5.522, 6.658], [1.962, 6.139, 3.932], [3.894, 3.327, 2.903], [1.015, 6.358, 8.818], [5.216, 3.247, 3.397], [0.273, 2.497, 1.893], [3.362, 4.645, 4.892], [8.172, 3.972, 3.744], [4.102, 8.39, 5.646], [6.299, 1.156, 8.086], [4.709, 4.733, 5.14], [8.445, 8.72, 6.934], [8.419, 2.542, 3.009], [5.645, 4.065, 4.387]], "H": [[7.709, 3.663, 0.365], [6.791, 1.33, 1.389], [2.88, 2.321, 1.341], [0.68, 7.812, 5.473], [5.046, 8.199, 0.31], [5.645, 4.228, 1.495], [3.136, 4.765, 1.381], [8.375, 8.832, 2.256], [7.04, 4.512, 2.087], [4.777, 6.834, 3.592]]}}, "structure_relaxed_by_dft": {"cubic_cell_side_angstrom": 8.987, "positions_angstrom": {"C": [[8.562, 8.825, 3.361], [5.147, 7.627, 5.832], [4.211, 6.952, 2.624], [4.297, 0.432, 4.619], [2.014, 0.567, 3.473], [6.401, 2.303, 3.007], [6.628, 1.409, 4.282], [7.408, 3.081, 5.967], [8.001, 3.388, 8.378], [7.109, 4.178, 4.874], [5.084, 6.361, 1.483], [0.999, 8.452, 3.514], [0.78, 1.191, 1.25], [1.423, 3.459, 0.08], [7.52, 6.81, 0.53], [6.338, 1.983, 5.688], [0.384, 3.251, 8.131], [0.815, 2.86, 6.847], [5.008, 2.059, 0.914], [2.886, 7.874, 6.392], [0.972, 3.509, 1.419], [3.385, 7.182, 8.725], [6.95, 5.555, 5.654], [5.47, 5.309, 6.222], [2.268, 6.408, 0.385], [6.95, 6.088, 8.301], [2.344, 6.394, 6.536], [1.586, 1.492, 4.583], [2.254, 5.552, 5.333], [4.933, 6.576, 6.825], [3.878, 2.794, 1.528], [5.286, 2.062, 8.548], [1.23, 4.83, 2.059], [3.205, 3.238, 7.482], [6.378, 8.029, 5.111], [2.873, 8.572, 0.072], [2.251, 5.883, 1.675], [0.689, 0.629, 8.892], [5.582, 6.564, 8.12], [5.773, 0.174, 4.101], [7.127, 6.766, 4.638], [0.603, 8.413, 6.345], [6.51, 0.939, 6.706], [1.851, 0.111, 8.277], [5.704, 4.236, 7.392], [3.038, 4.014, 3.669], [2.199, 2.696, 6.602], [4.927, 2.3, 6.045], [8.312, 7.252, 3.777], [1.792, 8.659, 6.958], [4.811, 7.191, 0.227], [0.86, 7.129, 3.739], [8.515, 0.405, 8.174], [7.282, 0.46, 8.841], [7.261, 6.355, 3.14], [2.909, 6.35, 2.764], [5.745, 5.14, 8.564], [7.703, 5.388, 6.995], [2.953, 8.93, 1.385], [7.173, 8.336, 0.69], [2.767, 3.733, 8.672], [0.802, 5.003, 5.489], [0.223, 1.684, 4.884], [3.406, 0.158, 3.547], [6.534, 6.755, 1.871], [3.954, 1.668, 5.36], [1.61, 4.646, 3.444], [1.079, 6.246, 7.355], [3.974, 8.516, 2.412], [8.156, 1.238, 3.956], [5.934, 1.421, 1.898], [8.85, 6.217, 0.717], [7.203, 3.862, 7.238], [2.562, 1.952, 5.477], [5.052, 4.898, 0.867], [8.927, 5.415, 1.792], [4.712, 2.999, 7.367], [8.819, 2.492, 5.921], [0.488, 4.359, 4.351], [6.441, 8.185, 1.802], [5.584, 0.066, 2.522], [7.82, 5.019, 2.699], [3.502, 6.831, 7.276], [1.905, 0.741, 1.938], [3.722, 4.086, 0.777], [7.152, 8.774, 6.243], [0.159, 5.518, 6.666], [1.956, 6.113, 3.899], [4.015, 3.253, 2.944], [1.025, 6.398, 8.782], [5.362, 3.294, 3.35], [0.131, 2.479, 1.869], [3.402, 4.65, 4.863], [8.168, 3.995, 3.772], [4.029, 8.297, 5.58], [6.342, 1.213, 8.069], [4.75, 4.735, 5.124], [8.394, 8.756, 6.919], [8.077, 2.55, 2.995], [5.709, 4.096, 4.365]], "H": [[7.625, 3.539, 0.391], [6.848, 1.257, 1.309], [2.96, 2.226, 1.412], [0.614, 7.88, 5.434], [5.035, 8.236, 0.335], [5.654, 4.267, 1.51], [3.127, 4.63, 1.467], [8.363, 8.857, 2.296], [7.05, 4.545, 2.097], [4.743, 6.855, 3.572]]}}, "run_times": ["melt and quenches on learned NEPs in LAMMPS, and an anneal on PET-MAD-S 1.6, 6 runs (108 to 110 atoms): 7,916 to 8,216 s each on 4 vCPUs (AMD EPYC).", "r²SCAN+rVV10 relaxation in VASP, 6 runs (108 to 110 atoms): 335 to 689 s each on 16 vCPUs (AMD EPYC, Intel Xeon).", "r²SCAN response to a field in VASP, with no result, 3 runs: 43 to 1,177 s each on 16 vCPUs (AMD EPYC, Intel Xeon).", "r²SCAN+rVV10 elastic constants in VASP, 6 runs (108 to 110 atoms): 578 to 2,547 s each on 16 vCPUs (AMD EPYC).", "HSE06 levels in VASP, 4 runs (108 to 110 atoms): 58 to 99 s each on 16 vCPUs (AMD EPYC).", "r²SCAN optical spectrum in VASP, 4 runs (108 to 110 atoms): 314 to 495 s each on 16 vCPUs (AMD EPYC).", "r²SCAN response to a field in VASP (110 atoms): 1,221 s on 16 vCPUs (AMD EPYC).", "r²SCAN+rVV10 force constants in VASP (110 atoms): 467 s on 16 vCPUs (Intel Xeon)."]}